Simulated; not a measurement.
{"formula": "BiS2", "space_group": "C2/m", "property": "lattice thermal conductivity", "of": {"temperature_K": 300}, "method": {"name": "the phonons' Boltzmann equation with three-phonon, four-phonon and isotope scattering, and wave-like tunnelling between branches, on forces from r²SCAN+rVV10", "program": "The DFT code, phono3py 4.13 and FourPhonon 1.3, with our own scripts for the force constants", "known_error": "In our test of r²SCAN+rVV10 near 300 K on 14 crystals of layers or chains, and none of molecules, it was typically a factor of 1.4 from the measured value, and mostly too high."}, "notes": ["The conductivity is a mean over directions, for the perfect lattice as it is at 0 K, whether or not that survives to this temperature.", "The force constants were fitted to the forces in 244 randomly displaced supercells, with Born charges found by perturbation theory with r²SCAN.", "Across weak bonds the value is the least sure: in three layered crystals, other random supercells moved it by 11 to 24%, and the ratio of the best direction to the worst by up to 37%.", "The strongest bonds set the cubic forces' share, which says little of a loosely held atom.", "The carriers' medians are weighted by the heat that each mode carries, and that of the free path needn't be the product of the other two. These medians follow whichever modes still carry the heat, so more scattering can raise them.", "The carriers' speed along a direction is only its part that way, and the figures that name no direction are of the mean.", "Branches are counted from the lowest at each wavevector.", "The phonons' mesh has 2,210 wavevectors, and a listed mode's share of the heat is that of all its equivalent wavevectors together. The modes nearest Γ also stand for the longer waves that the mesh misses, so their shares, and those of the lowest frequencies, depend on the mesh.", "Tunnelling between branches is in the conductivity, and is left out of the shares of the heat and of the medians.", "The grains' walls are taken to scatter every phonon. The values by axis within one grain have the bulk crystal's tunnelling.", "An element's sites are numbered in the order in which the structure lists them.", "Wavevectors q are in the reciprocal axes of the conventional cell.", "The vibrations are calculated without spin–orbit coupling, which can shift them with such heavy atoms.", "The remaining notes are on the crystal's structure and ground state.", "A crystal with this formula and space group has been made, but this one began from another, predicted structure, and needn't have the same arrangement of atoms.", "Without spin–orbit coupling, the gap in r²SCAN+rVV10 of a compound of Pb, Bi or Po can be far wider than the real one, as it is in PbTe and Bi₂Te₃.", "With spin–orbit coupling a gap in r²SCAN+rVV10 is usually too narrow, so it needn't be nearer the real one than the gap without."], "caution": "Some of these results are doubtful; see the notes after them.", "values": {"conductivity_W_per_m_K": 2.3, "conductivity_by_axis_W_per_m_K": {"a": 1.7, "b": 4.0, "c": 1.3}, "principal_conductivities_W_per_m_K": [1.2, 1.7, 4.0], "isotopically_pure_conductivity_W_per_m_K": 2.3, "conductivity_in_100_nm_grains_W_per_m_K": 1.8, "conductivity_by_axis_within_one_100_nm_grain_W_per_m_K": {"a": 1.3, "b": 3.2, "c": 0.99}, "frequency_below_which_heat_is_carried_in_100_nm_grains_cm-1": {"50%": 39, "90%": 176}, "percent_of_heat_by_the_lowest_three_branches_in_100_nm_grains": 59, "lattice_thermal_diffusivity_mm2_per_s": 1.6, "isochoric_heat_capacity_MJ_per_m3_K": 1.45, "heat_carriers": {"median_free_path_nm": 17, "median_speed_km_per_s": 1.5, "median_lifetime_ps": 12, "percent_of_heat_capacity_that_carries_half_the_heat": 3.0}, "heat_carriers_along_the_best_direction": {"median_speed_km_per_s": 1.5, "median_lifetime_ps": 9.8, "percent_of_heat_capacity_that_carries_half_the_heat": 2.6}, "heat_carriers_along_the_worst_direction": {"median_speed_km_per_s": 0.94, "median_lifetime_ps": 18, "percent_of_heat_capacity_that_carries_half_the_heat": 0.61}, "frequency_below_which_heat_is_carried_cm-1": {"50%": 32, "90%": 145}, "percent_of_heat_by_frequency_cm-1": {"0 to 25": 37, "25 to 50": 30, "50 to 75": 12, "75 to 100": 4, "100 to 125": 2, "125 to 150": 5, "150 to 175": 2, "175 to 200": 2, "200 to 225": 2, "over 225": 4}, "percent_of_heat_by_branch": {"1": 25, "2": 23, "3": 19, "4": 6, "5": 8, "6": 1, "7 to 18": 17}, "modes_that_carry_the_most_heat": [{"branch": 3, "at": "q = (0, 1/17, 0)", "equivalent_wavevectors": 2, "frequency_cm-1": 17, "speed_km_per_s": 3.5, "lifetime_ps": 64, "percent_of_heat": 1.7}, {"branch": 3, "at": "q = (0, 1/17, 1/13)", "equivalent_wavevectors": 4, "frequency_cm-1": 19, "speed_km_per_s": 3.1, "lifetime_ps": 46, "percent_of_heat": 1.6}, {"branch": 3, "at": "q = (1/5, 0, 0)", "equivalent_wavevectors": 2, "frequency_cm-1": 13, "speed_km_per_s": 2.8, "lifetime_ps": 74, "percent_of_heat": 1.1}, {"branch": 3, "at": "q = (1/5, 1/17, 0)", "equivalent_wavevectors": 4, "frequency_cm-1": 22, "speed_km_per_s": 3.4, "lifetime_ps": 26, "percent_of_heat": 1.1}, {"branch": 3, "at": "q = (1/5, 1/17, −1/13)", "equivalent_wavevectors": 4, "frequency_cm-1": 22, "speed_km_per_s": 3.2, "lifetime_ps": 22, "percent_of_heat": 0.8}, {"branch": 3, "at": "q = (1/5, 1/17, 1/13)", "equivalent_wavevectors": 4, "frequency_cm-1": 24, "speed_km_per_s": 3.1, "lifetime_ps": 26, "percent_of_heat": 0.7}, {"branch": 2, "at": "q = (0, 1/17, 2/13)", "equivalent_wavevectors": 4, "frequency_cm-1": 18, "speed_km_per_s": 2.4, "lifetime_ps": 44, "percent_of_heat": 0.7}, {"branch": 1, "at": "q = (1/5, 1/17, 0)", "equivalent_wavevectors": 4, "frequency_cm-1": 7, "speed_km_per_s": 1.2, "lifetime_ps": 130, "percent_of_heat": 0.7}], "heat_capacity_weighted_anharmonic_linewidth_percent_of_frequency": 4.2, "cubic_forces_at_classical_thermal_displacements_percent_of_harmonic": 20, "four_phonon_percent_of_heat_carrying_phonons_scattering": 12, "tunnelling_percent_of_conductivity": 8}, "structure": {"cell": {"a": 14.992, "b": 4.052, "c": 5.616, "beta": 110.62}, "sites": [["Bi", "4i", 0.1539, 0, 0.0991], ["S", "4i", 0.2122, 0, 0.7136], ["S", "4i", 0.4789, 0, 0.1613]], "relaxed_in": "r²SCAN+rVV10", "starting_structure": "a calculated one from the Alexandria database"}, "ground_state": {"method": "r²SCAN+rVV10", "program": "dft", "energy_above_hull_meV_per_atom": 48, "magnetic_order": "none"}, "notes_on_the_results": {"notes": ["The direction of the lowest principal value lies 9° from the normal to a and b.", "The conductivity would be 14% higher without four-phonon scattering, and 3% lower in the relaxation-time approximation.", "Our own correction for the longest sound waves, which phono3py's mesh samples poorly, gives 6% of the conductivity.", "Tunnelling isn't calculated again for the mean values without four-phonon scattering, with one isotope of each element and in grains, but is held at 0.18 W/(m K).", "By the fitted force constants, the lowest optical mode at Γ is 48 cm⁻¹, moving the atoms mostly along b, with 94% of its kinetic energy on Bi; and the lowest mode of the waves that double the cell, at q = (1, 0, 1/2), is 18 cm⁻¹, with 74% of its kinetic energy on Bi and 26% on S (19% on S2). Under 40 cm⁻¹ the fit can be off by tens of cm⁻¹, and can hide a weak instability.", "At 300 K its phonons are strongly damped. Heat then also shifts their frequencies, which is left out, and can change the value by a third or more.", "A separate calculation of its harmonic spectrum, by frozen waves, found no imaginary mode at its own wavevectors.", "The remaining notes are on the crystal's structure and ground state.", "Another structure of this formula, one from the Materials Project in space group C2/m too but with its atoms arranged differently, lies 36 meV per atom below the crystal."]}, "run_times": {"this_property": ["Drawing of randomly displaced supercells: 1 s on 4 vCPUs (AMD EPYC).", "r²SCAN+rVV10 single point, 104 runs: from 4 s (30 atoms, 9 k-points) to 18 s (30 atoms, 24 k-points) on 16 vCPUs (AMD EPYC), summing to 16 min.", "r²SCAN+rVV10 single point, 144 runs: from 7 s (18 atoms, 12 k-points) to 24 s (24 atoms, 12 k-points) on 4 vCPUs (AMD EPYC), summing to 35 min.", "r²SCAN DFPT permittivity and Born charges with their ground state (6 atoms, 96 k-points, 324-point k-mesh for the density and further k-points of its own for the field's response): 25 s on 16 vCPUs (AMD EPYC).", "phono3py and FourPhonon, phonon Boltzmann transport with three-phonon scattering and randomly sampled four-phonon processes, after a fit of force constants to given forces (6 atoms, 2,210 three-phonon q-points): 4.7 min on 16 vCPUs (Intel Xeon).", "Together these used 7.9 vCPU-hours."]}}